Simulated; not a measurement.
{"formula": "Ba2YInSe5", "space_group": "Cmc2_1", "property": "relaxed structure and ground state", "method": {"name": "vdW-DF3-opt2", "program": "VASP 6.6.1", "in_general": "The crystal is relaxed with density functional theory in VASP, a plane-wave PAW code, using vdW-DF3-opt2, a nonlocal van der Waals functional, with spin. DFT starts from a learned potential's guess (PET-MAD or PET-OMat) where that lies near the starting structure, and from the starting structure too where the guess goes far. A few collinear magnetic orders are tried wherever a moment survives, and the relaxation keeps the starting symmetry unless such an order lowers it. All this is at 0 K, for perfectly ordered crystals, without zero-point energy, spin–orbit coupling or a Hubbard U. VASP gives the energies, forces and stresses, and our own optimiser moves the atoms and the cell, with the stress corrected for the finite cutoff."}, "values": {"volume_Å3_per_atom": 29.4, "density_g_per_cm3": 5.48, "formation_energy_eV_per_atom": -1.694, "band_gap_eV": 1.0, "least_direct_gap_eV": 1.0, "magnetic_order": "none"}, "structure": {"cell": {"a": 4.266, "b": 18.719, "c": 13.253}, "sites": [["Ba", "4a", 0, 0.1177, 0], ["Ba", "4a", 0, 0.133, 0.3684], ["Y", "4a", 0, 0.2101, 0.6651], ["In", "4a", 0, 0.4503, 0.2451], ["Se", "4a", 0, 0.0495, 0.6284], ["Se", "4a", 0, 0.2915, 0.0245], ["Se", "4a", 0, 0.3128, 0.315], ["Se", "4a", 0, 0.3572, 0.6818], ["Se", "4a", 0, 0.4939, 0.9203]], "relaxed_in": "vdW-DF3-opt2", "starting_structure": "a measured one from the Crystallography Open Database", "before_relaxation": {"space_group": "Cmc2_1", "cell": {"a": 4.252, "b": 18.74, "c": 13.271}, "sites": [["Ba", "4a", 0, 0.1171, 0], ["Ba", "4a", 0, 0.1325, 0.3682], ["Y", "4a", 0, 0.211, 0.6635], ["In", "4a", 0, 0.4481, 0.2447], ["Se", "4a", 0, 0.0502, 0.6319], ["Se", "4a", 0, 0.291, 0.0235], ["Se", "4a", 0, 0.313, 0.3119], ["Se", "4a", 0, 0.357, 0.6816], ["Se", "4a", 0, 0.4951, 0.9156]]}}, "measured": ["Measured at 153 K: a = 4.252 Å, b = 18.740 Å and c = 13.271 Å (Yin et al., Inorganic Chemistry, 2012; COD 4329518). The relaxed volume is 0.1% larger. In the measured cell, the relaxed fractional coordinates put every atom within 0.06 Å of its measured place."], "notes_on_the_results": {"notes": ["Relaxed Ba₂YInSe₅: space group Cmc2_1, 18 atoms in the primitive cell, 29.40 Å³ per atom, 5.48 g/cm³", "Neighbours: Ba1 and Ba2 have 8 Se at 3.25 to 3.78 Å. Y has 6 Se at 2.76 to 3.05 Å [YSe₆ octahedron, uneven bonds, angles 83 to 98°]. In has 4 Se (1 at 2.55, 2 at 2.64 and 1 at 2.74 Å) [InSe₄, with angles of 94, 102, 108 and 122°]. Se1 has 2 In at 2.64 Å (108° apart), 1 Y at 3.05 Å and 2 Ba at 3.56 and 3.78 Å. Se2 has 2 Y at 2.83 Å (98° apart) and 3 Ba (1 at 3.27 and 2 at 3.29 Å). Se3 has 1 In at 2.74 Å, 2 Y at 2.95 Å and 3 Ba (1 at 3.44 and 2 at 3.50 Å). Se4 has 1 Y at 2.76 Å and 4 Ba (2 at 3.25 and 2 at 3.27 Å). Se5 has 1 In at 2.55 Å and 4 Ba (2 at 3.27 and 2 at 3.32 Å). The shortest Y–In distance is 3.83 Å.", "Formation energy: −1.694 eV per atom, from bcc Ba (space group Im-3m), hcp Y (space group P6_3/mmc), tetragonal In (space group I4/mmm) and trigonal Se (space group P3_121).", "Magnetism: no moments survive from a start with parallel spins.", "Band gap (vdW-DF3-opt2): 1.00 eV, direct, at Γ."]}, "run_times": {"this_calculation": ["VASP, vdW-DF3-opt2 single point, 2 runs (18 atoms): 1.9 min (10 k-points, spin-polarised, light settings) and 6.1 min (81 k-points) on 32 vCPUs (AMD EPYC).", "The learned potential PET-OMat, finite-difference Hessian to precondition DFT's relaxation, 2 runs (18 atoms): 9 to 10 s each on 4 vCPUs (AMD EPYC).", "VASP, vdW-DF3-opt2 relaxation, 2 runs (18 atoms): 6.4 min (10 k-points, 5 steps) and 11 min (20 k-points, 7 steps) on 32 vCPUs (AMD EPYC).", "VASP, vdW-DF3-opt2 single point with band energies (18 atoms, 20 k-points, bands at 65 k-points): 11 min on 32 vCPUs (AMD EPYC).", "Together these used 20 vCPU-hours."]}}